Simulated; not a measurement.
{"formula": "Zr2TaPt", "space_group": "P4/mmm", "property": "relaxed structure and formation energy", "method": {"name": "r²SCAN", "program": "dft", "known_error": "On alloys and other crystals with few anions or none in our tests, it missed measured formation enthalpies by 0.05 eV per atom and volumes by 1.5% on average. Its competing phases and elements may have used any of our builds. Put on one zero, their energies agreed within 0.13 meV per atom in nine of ten, but about one magnetic run in fifty ended in another state."}, "notes": ["A learned potential took the relaxation's first steps, and DFT finished it. No distortion of lower symmetry was looked for, except any that an order of spins or orbitals brings, so the crystal may be unstable against one.", "The values with spin–orbit coupling rest on a further run, with no atom moved. All the others leave it out.", "The hull is built from a list of measured and predicted phases of these elements, in the same method. Most of those were relaxed by a learned potential and then loosely by DFT, which in a few left the potential's cell as it was.", "In our tests the cohesive energies of 22 transition metals missed by 0.4 eV per atom on average, and a compound carries its elements' errors in proportion.", "The states at the Fermi level are averaged over about 0.1 eV.", "The formation energy is relative to ω-Zr (lower in r²SCAN than its usual form), bcc Ta and fcc Pt.", "Our list of phases has no other structure of this formula, so none was compared."], "values": {"formation_energy_eV_per_atom": -0.52, "energy_above_hull_meV_per_atom": 102, "cohesive_energy_eV_per_atom": 6.77, "band_gap_eV": 0.0, "states_at_fermi_level_per_eV_per_atom": 0.78, "unenhanced_sommerfeld_coefficient_mJ_per_K2_per_mol_of_atoms": 1.85, "density_g_per_cm3": 12.03, "volume_Å3_per_atom": 19.27, "magnetic_order": "none", "formation_energy_with_spin_orbit_eV_per_atom": -0.51, "band_gap_with_spin_orbit_eV": 0.0, "states_at_fermi_level_with_spin_orbit_per_eV_per_atom": 0.8, "dimensions_of_bonding": 3, "is_polar": false, "nearest_neighbours_Å": {"Zr–Pt": 2.9, "Zr–Ta": 2.95}, "neighbours": {"Zr": "4 Pt at 2.90 Å, 4 Ta at 2.95 Å and 6 Zr (1 at 3.31, 4 at 3.37 and 1 at 3.49 Å)", "Ta": "8 Zr at 2.95 Å, 4 Ta at 3.37 Å and 2 Pt at 3.40 Å", "Pt": "8 Zr at 2.90 Å, 4 Pt at 3.37 Å and 2 Ta at 3.40 Å"}, "lowest_mixture_of_other_formulas": [{"formula": "Zr2Pt", "space_group": "I4/mcm", "share_of_atoms": 0.75, "formation_energy_eV_per_atom": -0.825, "structure_is_by_analogy": true}, {"formula": "Ta", "space_group": "P-42_1m", "share_of_atoms": 0.25, "formation_energy_eV_per_atom": -0.01, "lies_below_the_elements_reference": true, "structure_is_from": "the Materials Project"}], "energy_above_that_mixture_meV_per_atom": 102}, "structure": {"cell": {"a": 3.367, "c": 6.799}, "sites": [["Zr", "2g", 0, 0, 0.2566], ["Ta", "1c", 0.5, 0.5, 0], ["Pt", "1d", 0.5, 0.5, 0.5]], "relaxed_in": "r²SCAN", "before_relaxation": {"source": "a calculated one from the Alexandria database", "space_group": "P4/mmm", "cell": {"a": 3.376, "c": 6.845}, "sites": [["Zr", "2g", 0, 0, 0.255], ["Ta", "1c", 0.5, 0.5, 0], ["Pt", "1d", 0.5, 0.5, 0.5]]}}, "notes_on_the_results": {"notes": ["No lower state came from starting with parallel or opposed spins."]}, "run_times": {"relaxation_and_ground_state": ["The learned potential PET-MAD, first guess at the structure, which DFT may not use (4 atoms): 14 s on 4 vCPUs (Intel Xeon).", "r²SCAN single point, 11 runs: from 5 s (4 atoms, 486 k-points, light settings) to 37 s (8 atoms, 216 k-points, spin-polarised, light settings) on 4 vCPUs (Intel Xeon), summing to 2.4 min.", "r²SCAN relaxation (4 atoms, 486 k-points, 5 steps): 12 s on 4 vCPUs (Intel Xeon).", "r²SCAN relaxation (4 atoms, 2,700 k-points, 6 steps): 10 s on 16 vCPUs (AMD EPYC).", "r²SCAN single point with band energies (4 atoms, 512 k-points, bands at 270 k-points): 11 s on 4 vCPUs (Intel Xeon).", "r²SCAN single point with density of states (4 atoms, 1,728 k-points): 25 s on 4 vCPUs (Intel Xeon).", "r²SCAN+SOC single point with density of states (4 atoms, 1,728 k-points): 9 s on 16 vCPUs (AMD EPYC).", "Together these used 19 vCPU-minutes."]}}